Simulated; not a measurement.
{"formula": "ScTiN2", "space_group": "R-3m", "property": "relaxed structure and formation energy", "method": {"name": "r²SCAN", "program": "dft", "known_error": "On compounds other than oxides and halides in our tests, it missed measured formation enthalpies by 0.06 eV per atom and volumes by 1.6% on average. Its competing phases and elements may have used any of our builds. Put on one zero, their energies agreed within 0.13 meV per atom in nine of ten, but about one magnetic run in fifty ended in another state."}, "notes": ["A learned potential took the relaxation's first steps, and DFT finished it. No distortion of lower symmetry was looked for, except any that an order of spins or orbitals brings, so the crystal may be unstable against one.", "The hull is built from a list of measured and predicted phases of these elements, in the same method. Most of those were relaxed by a learned potential and then loosely by DFT, which in a few left the potential's cell as it was.", "In our tests the cohesive energies of 22 transition metals missed by 0.4 eV per atom on average, and a compound carries its elements' errors in proportion.", "The states at the Fermi level are averaged over about 0.1 eV.", "The formation energy is relative to hcp Sc (ferromagnetic in r²SCAN, unlike the real metal; the moments lower that metal by about 40 meV per Sc atom), ω-Ti (lower in r²SCAN than its usual form) and N₂ molecules.", "Our list of phases has no other structure of this formula, so none was compared."], "values": {"formation_energy_eV_per_atom": -2.065, "energy_above_hull_meV_per_atom": 0, "cohesive_energy_eV_per_atom": 6.64, "band_gap_eV": 0.0, "states_at_fermi_level_per_eV_per_atom": 0.32, "unenhanced_sommerfeld_coefficient_mJ_per_K2_per_mol_of_atoms": 0.77, "density_g_per_cm3": 4.87, "volume_Å3_per_atom": 10.3, "magnetic_order": "none", "dimensions_of_bonding": 3, "is_polar": false, "nearest_neighbours_Å": {"Ti–N": 2.14, "Sc–N": 2.22}, "neighbours": {"Sc": "6 N at 2.22 Å, 6 Sc at 3.07 Å and 6 Ti at 3.08 Å [ScN₆ octahedron]", "Ti": "6 N at 2.14 Å, 6 Ti at 3.07 Å and 6 Sc at 3.08 Å [TiN₆ octahedron]", "N": "3 Ti at 2.14 Å and 3 Sc at 2.22 Å"}, "lowest_mixture_of_other_formulas": [{"formula": "Sc5TiN6", "space_group": "C2/m", "share_of_atoms": 0.6, "formation_energy_eV_per_atom": -2.145, "structure_is_from": "Alexandria"}, {"formula": "TiN", "space_group": "Fm-3m", "share_of_atoms": 0.4, "formation_energy_eV_per_atom": -1.943, "structure_is_from": "the Materials Project"}], "energy_above_that_mixture_meV_per_atom": -1}, "structure": {"cell": {"a": 3.068, "c": 15.154}, "sites": [["Sc", "3a", 0, 0, 0], ["Ti", "3b", 0, 0, 0.5], ["N", "6c", 0, 0, 0.2454]], "relaxed_in": "r²SCAN", "before_relaxation": {"source": "a calculated one, made by putting other elements into a structure from the Materials Project or the Crystallography Open Database and relaxing it with the learned potential PET-OMat", "space_group": "R-3m", "cell": {"a": 3.084, "c": 15.193}, "sites": [["Sc", "3a", 0, 0, 0], ["Ti", "3b", 0, 0, 0.5], ["N", "6c", 0, 0, 0.2455]]}}, "notes_on_the_results": {"notes": ["Through its 6 N, Sc shares edges with 6 Sc and 6 Ti, and corners with 6 Ti. Through its 6 N, Ti shares edges with 6 Sc and 6 Ti, and corners with 6 Sc.", "The relaxed crystal is itself among the listed phases, one from Alexandria.", "No lower state came from starting with parallel spins."]}, "run_times": {"relaxation_and_ground_state": ["The learned potential PET-MAD, first guess at the structure, which DFT may not use (4 atoms): 9 s on 4 vCPUs (Intel Xeon).", "r²SCAN single point, 4 runs (4 atoms): from 4 s to 8 s (both of those: 864 k-points, spin-polarised, light settings) on 4 vCPUs (AMD EPYC), summing to 25 s.", "r²SCAN relaxation (4 atoms, 864 k-points, 5 steps): 7 s on 4 vCPUs (AMD EPYC).", "r²SCAN relaxation (4 atoms, 5,324 k-points, 4 steps): 9 s on 16 vCPUs (AMD EPYC).", "r²SCAN single point with band energies (4 atoms, 1,323 k-points, bands at 522 k-points): 9 s on 4 vCPUs (AMD EPYC).", "Together these used 5.7 vCPU-minutes."]}}